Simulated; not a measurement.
{"material": "amorphous SiO₂/largely crystalline HfO₂ with an oxide layer of 75% Dy and 25% Ti", "family": "dipole layers between amorphous silica and largely crystalline hafnia", "design": {"dopant": "Dy", "codopant": "Ti", "share": 25}, "added_cations_1e14_per_cm2": {"Dy": 5.44, "Ti": 1.81}, "method": "Learned potentials made this structure. NEP89 quenched the two films, and PET-MAD relaxed them, and then, with every mass set to 25 u, melted the middle of the stack at 5000 K, held it at 3200 K for 4.5 ps, cooled it to 1400 K in 9 ps and then to 100 K, and relaxed it. r²SCAN in our DFT code at 500 eV (PAW, Γ point, dipole correction) then relaxed it for up to 12 steps, towards 0.12 eV/Å. Atoms tagged 0 stayed where the potentials put them, and those tagged 2 moved as one body. The undoped stacks' and crystalline oxides' values were calculated beforehand in our DFT code, with the same PAW files. A threshold shift is the vacuum step of a blank, which is the same stack with a layer of HfO₂, less this stack's. The learned potential is poor for open 4f shells, so it melted Y in place of Dy, and only the DFT relaxation tells the two apart. There Dy is trivalent, with its 4f electrons held in the core, so their levels are left out of the gap.", "check_against_measurements": "This method missed its check: for six elements, differences between mean shifts were 0.32 V off, where 0.25 was allowed and predicting no change gives 0.44. That supports a large change's direction, and not its size. The other quantities are unchecked. Measured with Dy alone, in other stacks: about −0.25 V from a 1 nm cap, of which an unknown share reached the interface (Van Elshocht et al., Journal of Vacuum Science and Technology B 27, 209, 2009). Measured with Ti alone, in other stacks: about +0.25 V for 1 nm of its oxide (Maeng et al., Applied Physics Letters 96, 082905, 2010).", "limits": "There is no silicon channel, gate metal or fixed charge, and the layer was put at the interface by hand. The potentials have no explicit long-range electrostatics. PET-MAD's energies favour large dipoles more than r²SCAN's do, so it probably exaggerates differences between layers. The slab's free faces can set its gap. The melt's height is fixed by an assumed volume for each oxide, which the added thickness mostly repeats.", "note": "This is one small glass. Its step scatters from glass to glass by 0.6 to 1.2 V, depending on the layer, so only the mean of many is a prediction. A state's shares are as our DFT code divides it among the atoms, and another division would give other shares.", "caution": "Some of these results are doubtful; see the notes after them.", "zero_of_the_shifts": "The blank only adds HfO₂ to HfO₂, which should shift nothing, yet its vacuum step lies 0.26 ± 0.05 V from that of the stack with no layer, for an unknown cause. So the zero of these shifts is unsure by about that much, and those from the blank were mostly more negative than the measured ones. This layer's mean shift is negative from the blank and positive from the stack with no layer, so the calculation doesn't show which way it moves a threshold.", "threshold_shift_of_all_cells_V": {"mean": -0.188, "standard_error": 0.069, "cells": 127, "mean_from_the_stack_with_no_layer": 0.077}, "r2SCAN": {"vacuum_step_hafnia_less_silica_eV": -0.779, "slab_gap_eV": 3.937, "highest_filled_state_shares": {"O": 0.96, "Si": 0.0, "Hf": 0.04, "Dy": 0.0, "Ti": 0.0}, "lowest_empty_state_shares": {"O": 0.23, "Si": 0.0, "Hf": 0.03, "Dy": 0.04, "Ti": 0.7}, "threshold_shift_V": -0.838, "largest_force_left_eV_per_angstrom": 0.09, "dopants": {"Dy": {"effective_coordination_number": 5.1, "oxygen_bond_angstrom": 2.267, "share_of_its_oxygens_on_Si": 0.22, "share_of_its_oxygens_on_Hf": 0.65}, "Ti": {"effective_coordination_number": 4.35, "oxygen_bond_angstrom": 1.868, "share_of_its_oxygens_on_Si": 0.22, "share_of_its_oxygens_on_Hf": 0.44}}, "Si_O_Si_bridges": 45, "oxygens_on_one_Si": 6, "O_O_bonds": 0}, "structure_from_the_learned_potentials": {"cell_angstrom": [10.5, 10.5, 29.0], "elements": "O O O O Si O Si O O O O O Si O O Si Si Si O Si Si O O O Si O Si O O Si O O O Si O O O O O Si Si O O Si O O O O O Si Si O O O O O O Si Si O Si O O O Si Si O O Si O O Si O O Hf Hf O O O O O O O O O Hf Hf O Hf O Hf Hf Hf Hf O O Hf O Hf O O O O O O O O Hf Hf O Hf Hf Hf O O O Hf O O O O O O Hf O Hf O O O O O O Hf Hf O O O Hf O O O O Hf Hf Dy O O O O Dy O Ti Dy O Ti Dy Dy O O Dy O O O O O", "tags": "101100001101111010111001000011101101111100010001011101000000111001010010112112121122211212111222212212111212222211222221211211111212212111122212111111111111111111111", "positions_angstrom": [[3.203, 9.042, 9.228], [8.443, 6.073, 7.689], [6.18, 3.894, 11.833], [7.217, 7.778, 11.595], [9.724, 2.888, 8.171], [2.887, 0.908, 7.875], [4.263, 3.494, 6.843], [10.034, 6.24, 5.679], [0.75, 9.38, 9.956], [2.508, 9.14, 11.778], [4.219, 4.968, 6.176], [9.304, 6.591, 10.244], [3.536, 1.701, 9.116], [5.201, 7.601, 9.973], [9.458, 7.168, 18.123], [7.697, 0.242, 5.7], [2.812, 5.285, 13.848], [8.454, 5.959, 6.056], [5.584, 9.85, 11.723], [2.918, 7.574, 11.979], [5.158, 3.603, 13.053], [3.634, 6.554, 8.038], [2.22, 6.694, 5.873], [1.68, 4.195, 14.147], [1.938, 1.7, 6.788], [7.77, 4.581, 5.466], [6.352, 8.117, 5.96], [4.83, 7.526, 5.816], [7.665, 4.672, 9.896], [6.029, 0.429, 10.535], [8.837, 3.077, 11.762], [3.028, 2.708, 6.087], [8.913, 8.824, 8.846], [8.872, 5.472, 9.131], [8.655, 2.882, 6.983], [9.306, 1.89, 9.459], [5.994, 3.857, 14.41], [4.574, 2.087, 13.137], [2.536, 0.979, 10.296], [8.73, 1.603, 11.005], [7.491, 9.409, 8.343], [9.236, 10.458, 5.257], [0.541, 7.594, 7.774], [2.255, 9.86, 10.316], [6.641, 9.567, 5.228], [3.904, 3.24, 8.435], [10.012, 4.357, 8.805], [6.683, 9.805, 9.617], [6.643, 8.289, 7.543], [3.701, 7.489, 9.346], [7.704, 4.21, 11.466], [4.531, 7.644, 12.461], [7.672, 0.173, 7.334], [9.482, 7.802, 12.74], [0.144, 10.117, 7.541], [0.609, 8.67, 5.373], [5.844, 3.1, 6.672], [0.024, 8.908, 8.622], [0.727, 7.261, 6.174], [7.322, 1.73, 5.148], [8.66, 6.925, 11.728], [3.47, 5.757, 15.254], [2.802, 6.828, 10.543], [1.306, 0.767, 5.616], [0.179, 10.134, 5.911], [5.678, 8.21, 11.393], [0.671, 2.4, 7.589], [8.318, 5.444, 12.374], [3.73, 6.478, 6.44], [7.495, 7.1, 5.414], [4.933, 1.197, 9.679], [7.357, 3.101, 6.054], [7.074, 5.276, 19.568], [0.589, 5.106, 16.378], [7.451, 7.189, 23.424], [0.068, 5.303, 18.257], [8.522, 9.22, 15.584], [8.599, 1.939, 23.852], [8.423, 5.696, 15.515], [8.925, 3.69, 22.039], [4.235, 7.259, 18.224], [1.993, 8.919, 19.888], [3.349, 5.436, 23.849], [0.951, 3.686, 21.846], [0.912, 8.938, 23.804], [3.123, 0.147, 19.958], [0.285, 2.14, 18.364], [8.6, 8.937, 23.852], [8.212, 3.693, 20.002], [6.2, 3.691, 21.839], [5.659, 8.989, 18.438], [5.304, 1.957, 18.224], [3.137, 7.19, 19.9], [7.451, 3.689, 23.425], [3.355, 8.943, 23.848], [6.159, 8.94, 23.793], [4.791, 8.941, 22.319], [9.56, 5.483, 20.219], [10.043, 8.94, 22.33], [3.354, 1.94, 23.848], [9.652, 8.936, 20.116], [3.67, 3.689, 22.031], [9.256, 3.678, 18.268], [3.795, 9.974, 14.776], [1.174, 2.049, 16.511], [3.675, 7.19, 22.039], [4.443, 3.832, 17.985], [4.79, 1.941, 22.318], [7.454, 0.188, 23.425], [0.91, 1.941, 23.807], [10.042, 1.94, 22.331], [2.204, 3.688, 23.429], [8.176, 0.354, 19.662], [1.228, 9.104, 16.895], [8.923, 7.192, 22.034], [6.154, 5.44, 23.796], [2.204, 7.189, 23.429], [6.201, 7.188, 21.837], [0.953, 7.192, 21.845], [4.373, 5.619, 20.224], [3.674, 0.192, 22.032], [4.117, 0.028, 18.152], [4.457, 8.926, 20.219], [2.209, 0.189, 23.43], [1.651, 0.805, 18.842], [8.221, 7.248, 19.781], [4.218, 1.81, 16.142], [9.623, 1.948, 20.236], [7.048, 2.114, 19.609], [0.906, 5.444, 23.797], [7.195, 9.074, 19.883], [8.597, 5.442, 23.848], [4.788, 5.439, 22.321], [5.426, 5.567, 18.404], [6.158, 1.942, 23.792], [6.708, 0.252, 18.004], [1.482, 6.687, 18.828], [0.52, 8.521, 18.568], [9.35, 0.584, 18.03], [8.927, 0.189, 22.039], [0.953, 0.188, 21.849], [6.202, 0.188, 21.839], [7.54, 7.5, 16.076], [10.038, 5.442, 22.324], [8.031, 0.982, 16.23], [2.249, 6.699, 13.148], [7.086, 1.539, 10.899], [6.909, 7.327, 18.211], [6.665, 7.731, 14.289], [2.529, 3.894, 16.532], [4.422, 1.73, 20.106], [7.139, 4.153, 15.769], [4.587, 7.785, 14.914], [9.11, 0.377, 11.943], [4.866, 0.958, 14.596], [10.0, 4.553, 14.574], [8.094, 9.395, 13.405], [6.753, 2.773, 16.973], [1.426, 3.822, 18.547], [2.479, 0.262, 16.569], [5.743, 8.613, 16.473], [8.652, 3.019, 15.223], [6.136, 5.613, 16.497], [3.952, 4.674, 12.858], [6.609, 0.519, 14.56]]}, "structure_after_r2SCAN": {"cell_angstrom": [10.5, 10.5, 29.0], "elements": "O O O O Si O Si O O O O O Si O O Si Si Si O Si Si O O O Si O Si O O Si O O O Si O O O O O Si Si O O Si O O O O O Si Si O O O O O O Si Si O Si O O O Si Si O O Si O O Si O O Hf Hf O O O O O O O O O Hf Hf O Hf O Hf Hf Hf Hf O O Hf O Hf O O O O O O O O Hf Hf O Hf Hf Hf O O O Hf O O O O O O Hf O Hf O O O O O O Hf Hf O O O Hf O O O O Hf Hf Dy O O O O Dy O Ti Dy O Ti Dy Dy O O Dy O O O O O", "tags": "101100001101111010111001000011101101111100010001011101000000111001010010112112121122211212111222212212111212222211222221211211111212212111122212111111111111111111111", "positions_angstrom": [[3.2, 9.076, 9.178], [8.443, 6.073, 7.689], [6.267, 4.035, 11.807], [7.274, 7.827, 11.527], [9.724, 2.888, 8.171], [2.887, 0.908, 7.875], [4.263, 3.494, 6.843], [10.034, 6.24, 5.679], [0.762, 9.385, 9.948], [2.573, 9.255, 11.744], [4.219, 4.968, 6.176], [9.403, 6.647, 10.219], [3.54, 1.718, 9.111], [5.221, 7.689, 9.973], [9.627, 7.724, 18.032], [7.697, 0.242, 5.7], [2.98, 5.576, 13.849], [8.454, 5.959, 6.056], [5.671, 9.928, 11.736], [2.987, 7.702, 11.972], [5.277, 3.895, 13.064], [3.634, 6.554, 8.038], [2.22, 6.694, 5.873], [1.906, 4.461, 14.238], [1.938, 1.7, 6.788], [7.77, 4.581, 5.466], [6.352, 8.117, 5.96], [4.83, 7.526, 5.816], [7.696, 4.787, 9.896], [6.07, 0.496, 10.537], [8.901, 3.181, 11.69], [3.028, 2.708, 6.087], [8.911, 8.828, 8.848], [8.925, 5.52, 9.127], [8.655, 2.882, 6.983], [9.309, 1.899, 9.424], [6.143, 4.261, 14.375], [4.68, 2.394, 13.182], [2.516, 1.031, 10.264], [8.778, 1.701, 10.98], [7.491, 9.409, 8.343], [9.236, 10.458, 5.257], [0.541, 7.594, 7.774], [2.262, 9.906, 10.272], [6.641, 9.567, 5.228], [3.904, 3.24, 8.435], [10.012, 4.357, 8.805], [6.686, 9.872, 9.594], [6.643, 8.289, 7.543], [3.73, 7.53, 9.333], [7.792, 4.334, 11.461], [4.59, 7.776, 12.48], [7.672, 0.173, 7.334], [9.558, 7.926, 12.694], [0.144, 10.117, 7.541], [0.609, 8.67, 5.373], [5.844, 3.1, 6.672], [0.024, 8.908, 8.622], [0.727, 7.261, 6.174], [7.322, 1.73, 5.148], [8.733, 7.04, 11.692], [3.666, 6.149, 15.199], [2.855, 6.905, 10.561], [1.306, 0.767, 5.616], [0.179, 10.134, 5.911], [5.743, 8.291, 11.39], [0.671, 2.4, 7.589], [8.423, 5.562, 12.363], [3.73, 6.478, 6.44], [7.495, 7.1, 5.414], [4.934, 1.242, 9.712], [7.357, 3.101, 6.054], [7.288, 5.818, 19.491], [0.826, 5.681, 16.303], [7.728, 7.782, 23.333], [0.278, 5.866, 18.172], [8.74, 9.627, 15.51], [8.875, 2.532, 23.761], [8.65, 6.156, 15.519], [9.202, 4.284, 21.948], [4.423, 7.814, 18.116], [2.22, 9.504, 19.76], [3.625, 6.029, 23.758], [1.228, 4.28, 21.755], [1.188, 9.532, 23.713], [3.346, 0.722, 19.89], [0.478, 2.7, 18.283], [8.877, 9.53, 23.761], [8.441, 4.258, 19.933], [6.476, 4.284, 21.748], [5.872, 9.557, 18.351], [5.52, 2.494, 18.133], [3.352, 7.778, 19.821], [7.728, 4.282, 23.334], [3.631, 9.536, 23.757], [6.435, 9.534, 23.702], [5.067, 9.534, 22.228], [9.78, 6.071, 20.138], [10.319, 9.533, 22.239], [3.63, 2.533, 23.757], [9.877, 9.514, 20.04], [3.947, 4.282, 21.94], [9.464, 4.254, 18.186], [3.985, 10.347, 14.828], [1.359, 2.583, 16.452], [3.951, 7.783, 21.948], [4.684, 4.37, 17.902], [5.067, 2.534, 22.227], [7.73, 0.781, 23.334], [1.186, 2.534, 23.716], [10.318, 2.534, 22.24], [2.48, 4.281, 23.338], [8.392, 0.927, 19.581], [1.362, 9.668, 16.825], [9.2, 7.786, 21.942], [6.43, 6.033, 23.705], [2.48, 7.782, 23.338], [6.477, 7.781, 21.746], [1.229, 7.785, 21.754], [4.597, 6.203, 20.134], [3.95, 0.785, 21.941], [4.318, 0.547, 18.087], [4.69, 9.49, 20.143], [2.485, 0.782, 23.339], [1.901, 1.428, 18.77], [8.424, 7.801, 19.73], [4.476, 2.255, 16.128], [9.852, 2.522, 20.152], [7.28, 2.684, 19.523], [1.183, 6.037, 23.706], [7.421, 9.644, 19.778], [8.873, 6.035, 23.757], [5.064, 6.032, 22.23], [5.628, 6.119, 18.337], [6.434, 2.535, 23.701], [6.923, 0.812, 17.905], [1.68, 7.249, 18.774], [0.708, 9.063, 18.499], [9.553, 1.143, 17.944], [9.203, 0.782, 21.948], [1.229, 0.782, 21.758], [6.478, 0.782, 21.748], [7.764, 7.943, 16.092], [10.314, 6.036, 22.233], [8.253, 1.482, 16.121], [2.243, 6.875, 13.122], [7.136, 1.591, 10.912], [7.085, 7.846, 18.186], [6.853, 8.087, 14.27], [2.729, 4.389, 16.52], [4.658, 2.299, 20.01], [7.337, 4.648, 15.688], [4.806, 8.161, 14.966], [9.254, 0.509, 11.9], [5.074, 1.306, 14.626], [10.234, 5.041, 14.544], [8.273, 9.626, 13.384], [7.005, 3.299, 16.897], [1.622, 4.385, 18.482], [2.647, 0.788, 16.526], [6.009, 9.14, 16.408], [8.854, 3.517, 15.131], [6.322, 6.163, 16.398], [4.085, 4.97, 12.824], [6.822, 0.909, 14.513]]}, "notes_on_the_results": {"known_limit": "Where our DFT code holds a lanthanide's 4f shell in the core, it uses pslibrary's PAW files with an added f projector. That projector was set by agreement with VASP, so a repeat in VASP isn't wholly independent. "}, "run_times": ["melt and quench of 2 cells with the learned potential PET-MAD, 64 runs (165 atoms): 1,990 to 5,839 s each on 4 vCPUs (AMD EPYC, Intel Xeon).", "r²SCAN relaxation in our DFT code, 128 runs (165 atoms): 114 to 1,464 s each on 16 vCPUs (AMD EPYC, Intel Xeon).", "HSE06 single point in our DFT code, 4 runs (165 atoms): 517 to 882 s each on 16 vCPUs (AMD EPYC)."]}